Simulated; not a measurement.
{"formula": "Ag2CdSiSe3S", "space_group": "Cm", "property": "lattice thermal conductivity", "of": {"temperature_K": 300}, "method": {"name": "the phonons' Boltzmann equation with three-phonon, four-phonon and isotope scattering, and wave-like tunnelling between branches, on forces from r²SCAN+rVV10", "program": "The DFT code, phono3py 4.13 and FourPhonon 1.3, with our own scripts for the force constants", "known_error": "In our tests near 300 K, some in PBEsol, crystals that were too anharmonic for this method or had imaginary modes came out at 0.3 to 4 times the measured value."}, "notes": ["Se and S are ordered here on sites with like surroundings, over which a real sample may mix them at random. The conductivity is the ordered model's. Scattering by disorder is left out, so the disordered alloy's may be several times lower, above all where it mixes unlike masses.", "An element's sites are numbered in the order in which the structure lists them.", "Wavevectors q are in the reciprocal axes of the conventional cell.", "The remaining notes are on the crystal's structure and ground state.", "r²SCAN+rVV10 puts Cu's and Ag's filled d levels too high, so such a compound's gap is typically 0.6 to 1.1 eV too narrow, and can close."], "caution": "Some of these results are doubtful; see the notes after them.", "structure": {"cell": {"a": 8.05, "b": 8.149, "c": 7.134, "beta": 123.69}, "sites": [["Ag", "4b", 0, 0.2303, 0], ["Cd", "2a", 0.5122, 0, 0.4839], ["Si", "2a", 1.0114, 0, 0.4836], ["Se", "2a", 0.6703, 0, 0.2408], ["Se", "4b", 0.1157, 0.2221, 0.7178], ["S", "2a", 0.1257, 0, 0.2758]], "relaxed_in": "r²SCAN+rVV10", "starting_structure": "a calculated one from the Open Quantum Materials Database"}, "values": {"conductivity_W_per_m_K": null}, "ground_state": {"method": "r²SCAN+rVV10", "program": "dft", "energy_above_hull_meV_per_atom": 43, "magnetic_order": "none"}, "notes_on_the_results": {"notes": ["The conductivity isn't settled, since at 300 K the calculated widths of its phonons are on average 13.4% of their frequencies, and we trust this perturbation theory only up to 8%. Without four-phonon scattering, whose calculated rates are unsure once they are so high, the mean width would be 8.1%. The fitted force constants give no imaginary phonon.", "The solution itself came to 0.34 W/(m K), as a mean over directions. That and the figures below may be far off, and count as no values. In our tests, crystals that were too anharmonic mostly came out at 0.4 to 0.9 times their measured conductivities, but CuI at 4 times. The force constants were fitted to the forces in 178 randomly displaced supercells, with Born charges found by perturbation theory with r²SCAN.", "By direction, the solution came to 0.37 W/(m K) along a, 0.37 along b and 0.32 along c, and its principal values are 0.29, 0.37 and 0.37. The lowest lies along the normal to a and b.", "The heat capacity is 1.58 MJ/(m³ K). In displacements as large as classical thermal motion's, the cubic forces are 23% of the harmonic ones. The strongest bonds set that figure, which says little of a loosely held atom. Over all the modes, most of which carry little heat, the phonons' widths are on average 13.4% of their frequencies, and would be 8.1% without four-phonon scattering. Four-phonon collisions make 32% of the scattering of those that carry the heat.", "Half of the heat is carried by phonons below 42 cm⁻¹, and nine tenths below 166, in a spectrum that reaches 501 and whose widest gap runs from 270 to 386. Half is carried by free paths of over 1.3 nm, in modes that hold 2.8% of the heat capacity. Half is carried by phonons that are faster than 1.2 km/s, and half by those that live longer than 1.1 ps. These medians follow whichever modes still carry the heat, so more scattering can raise them.", "By frequency, in steps of 50 cm⁻¹ from zero, the shares of the heat are 54, 32, 3, 5, 0, 0, 0 and 2%, with 5% above 400. By branch, counted from the lowest at each wavevector, the first 6 carry 15, 21, 8, 3, 5 and 7%, and the other 18 together 42%.", "These are the 8 modes with the largest shares of the heat on this mesh of 1,458 wavevectors, each with its number of equivalent wavevectors, its frequency, speed and lifetime, and their joint share: branch 1 at q = (0, 1/9, 0), ×2, 6 cm⁻¹, 1.3 km/s, 68 ps, 3.2%; branch 2 at q = (1/9, 0, 0), ×2, 8 cm⁻¹, 1.7 km/s, 25 ps, 2.5%; branch 1 at q = (1/9, 0, −1/9), ×2, 8 cm⁻¹, 1.4 km/s, 23 ps, 1.6%; branch 2 at q = (1/9, 0, −1/9), ×2, 8 cm⁻¹, 1.4 km/s, 20 ps, 1.4%; branch 2 at q = (1/9, 1/9, −1/9), ×4, 14 cm⁻¹, 1.7 km/s, 7.9 ps, 1.3%; branch 2 at q = (0, 1/9, 1/9), ×4, 12 cm⁻¹, 1.5 km/s, 9.4 ps, 1.2%; branch 2 at q = (0, 1/9, 0), ×2, 9 cm⁻¹, 1.9 km/s, 11 ps, 1.2%; branch 2 at q = (2/9, 1/9, −1/9), ×4, 19 cm⁻¹, 1.7 km/s, 8.4 ps, 1.1%. The modes nearest Γ also stand for the longer waves that the mesh misses, so their shares, and those of the lowest frequencies, depend on the mesh. The four-phonon rates are sampled at random, so the lifetime and share of a mode that is scattered mostly that way can be far off.", "It would be 29% higher without four-phonon scattering, 1% higher with one isotope of each element, and the same by relaxation times, which treat every collision as resisting the flow. Tunnelling between modes gives 54% of it, or 0.18 W/(m K), which is left out of the shares of the heat above. Our own correction for the longest sound waves, which phono3py's mesh samples poorly, gives 4% of the conductivity. In grains of 100 nm, whose walls scatter every phonon, it is 0.33 W/(m K), or 97% as much. Of the heat in those grains, tunnelling aside, half is carried below 47 cm⁻¹ and nine tenths below 170, and the lowest three branches carry 40%. With the bulk crystal's tunnelling, the conductivity within such a grain is 0.35 W/(m K) along a, 0.36 along b and 0.31 along c. Tunnelling isn't calculated again for the mean values without four-phonon scattering, with one isotope of each element and in grains, but is held at 0.18 W/(m K).", "By the fitted force constants, the lowest optical mode at Γ is 25 cm⁻¹, with 45% of its kinetic energy on Ag, 28% on Cd and 25% on Se (20% on Se2); and the lowest mode of the waves that double the cell, at q = (1/2, 1/2, 1/2), is 12 cm⁻¹, with 62% of its kinetic energy on Ag, 23% on Se (13% on Se2 and 11% on Se1) and 13% on Cd. Under 40 cm⁻¹ the fit can be off by tens of cm⁻¹, and can hide a weak instability.", "At 300 K its phonons are strongly damped. Heat then also shifts their frequencies, which is left out, and can change the value by a third or more.", "A separate calculation of its harmonic spectrum, by frozen waves, found no imaginary mode at its own wavevectors."]}, "run_times": {"this_property": ["Drawing of randomly displaced supercells: 1 s on 4 vCPUs (AMD EPYC).", "r²SCAN+rVV10 single point, 142 runs: from 8 s (32 atoms, 2×2×2 k-mesh) to 23 s (40 atoms, 12 k-points) on 16 vCPUs (AMD EPYC), summing to 34 min.", "r²SCAN+rVV10 single point, 40 runs (24 atoms): from 17 s (9 k-points) to 26 s (12 k-points) on 4 vCPUs (AMD EPYC), summing to 14 min.", "r²SCAN DFPT permittivity and Born charges with their ground state (8 atoms, 128 k-points, 432-point k-mesh for the density and further k-points of its own for the field's response): 2.3 min on 16 vCPUs (AMD EPYC).", "phono3py and FourPhonon, phonon Boltzmann transport with three-phonon scattering and randomly sampled four-phonon processes, after a fit of force constants to given forces (8 atoms, 1,458 three-phonon q-points): 5.2 min on 16 vCPUs (AMD EPYC).", "Together these used 12 vCPU-hours."]}}